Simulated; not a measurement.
{"formula": "LuCuIn", "space_group": "P-62m", "property": "electron–phonon coupling and superconductivity", "method": {"name": "Harmonic phonons and their coupling to the electrons by linear response in r²SCAN, without spin–orbit coupling, and then the isotropic Eliashberg equations, with an assumed μ* of 0.13, the conventional value (arXiv:cond-mat/9604124), which we take at the phonons' root mean square energy", "program": "dft", "known_error": "In our tests on 39 superconductors it gave 0.3 to 5.5 times the measured transition temperature, and typically 1.3 times, on 20 its λ was typically 1.5 times the value inferred from experiment, and a few metals that hardly superconduct, or don't, got transitions of up to 12 K."}, "notes": ["The mesh of phonons stands for a supercell 11 Å wide. The electrons' smearing of 0.4 eV, with which the phonons were calculated, can hide a weak charge-density wave. For the sums over the Fermi surface, the phonons and their coupling were interpolated onto a much denser mesh.", "A transition temperature of zero means that none was found down to 0.1 K."], "caution": "Some of these results are doubtful; see the notes after them.", "values": {"electron_phonon_coupling_lambda": 0.25, "lambda_by_the_element_that_moves": {"Lu": 0.11, "Cu": 0.07, "In": 0.07}, "three_lowest_branches_share_of_lambda_percent": 30, "most_strongly_coupled_share_of_the_zone_that_gives_half_of_lambda_percent": 40, "superconducting_temperature_K": 0.0, "superconducting_temperature_at_other_mu_star_K": {"0.10": 0, "0.16": 0}, "superconducting_temperature_anisotropic_K": 0.0, "sommerfeld_coefficient_with_phonon_enhancement_mJ_per_K2_per_mol_of_formula_units": 2.8, "states_of_both_spins_at_fermi_level_per_eV_per_atom": 0.31, "plasma_energy_eV": 4.1, "root_mean_square_fermi_speed_1e6_m_per_s": 0.65, "coupling_weighted_logarithmic_mean_phonon_energy_meV": 10, "coupling_weighted_root_mean_square_phonon_energy_meV": 12, "lambda_times_mean_square_phonon_energy_meV2": 39, "phonon_energy_below_which_half_of_lambda_lies_meV": 11, "highest_phonon_energy_meV": 26}, "structure": {"cell": {"a": 7.372, "c": 3.789}, "sites": [["Lu", "3f", 0.4086, 0, 0], ["Cu", "1a", 0, 0, 0], ["Cu", "2d", "1/3", "2/3", 0.5], ["In", "3g", 0.7415, 0, 0.5]], "relaxed_in": "r²SCAN", "starting_structure": "a calculated one from the Open Quantum Materials Database"}, "ground_state": {"method": "r²SCAN", "program": "dft", "energy_above_hull_meV_per_atom": 0, "magnetic_order": "none"}, "notes_on_the_results": {"notes": ["With an eighth of the points on the mesh for the Fermi surface, λ comes out 1% lower. The full mesh's density of states is within 3% of the converged one. The phonons' own mesh wasn't refined. At q = (0, 0, 0.5) and q = (0.5, 0, 0.5) in the reciprocal axes of the cell that is given, where a distortion would double the primitive cell, the phonons are merely interpolated, so an instability there could be missed."]}, "run_times": {"this_property": ["r²SCAN single point, 2 runs (9 atoms): 15 s (54 k-points) and 64 s (637 k-points) on 4 vCPUs (Intel Xeon).", "r²SCAN relaxation (9 atoms, 250 k-points, 7 steps): 69 s on 4 vCPUs (Intel Xeon).", "r²SCAN relaxation (9 atoms, 637 k-points, 5 steps): 23 s on 16 vCPUs (Intel Xeon).", "r²SCAN DFPT electron–phonon coupling with its ground state, Boltzmann resistivity and Eliashberg equations (9 atoms, 324 k-points, 12-point q-mesh, 6,144-point fine k- and q-mesh): 27 min on 60 vCPUs (Intel Xeon).", "Together these used 27 vCPU-hours."]}}